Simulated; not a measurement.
{"material": "amorphous Ge₃₉As₂₉Te₃₂", "family": "selector and phase-change alloys", "design": {"base": "Ge", "second": "Te", "second_percent": 32, "third": "As", "third_percent": 29, "fourth": null, "fourth_percent": 0}, "nominal_atomic_percent": {"As": 29.0, "Ge": 39.0, "Te": 32.0}, "method": "One cell of this glass, which learned potentials quenched from the melt and DFT then relaxed. One cell's values scatter about the glass's. The melts were cooled under a load, which was chosen to bring six trial glasses near their measured densities. So fast a quench leaves more disorder than a real glass has, and the composition may really crystallise or unmix. VASP then calculated the cells in r²SCAN+rVV10 at one k-point, without spin. A cell counts as relaxed if no force is over 0.15 eV/Å. A learned potential proposes how the ions follow a strain or a field, and directions in which it slides are pinned. That can leave one cell's modulus a fifth too high. The moduli are Voigt's averages, an upper bound. Neighbours are counted within 0.4 Å of the sum of their covalent radii but not across four-membered rings, and their means are over the atoms. The mean bond length averages each kind of bond's median. The formation energy is from the elements' crystals and molecules, whose runs had their own cutoff and k-meshes, with no correction. The electrons' responses are plain r²SCAN's. The spectrum is of independent electrons on a finer mesh, with the empty bands raised by HSE06's shift. Tauc's line is fitted where α is 100,000 to 400,000 per cm. The index is at 1550 nm, from that spectrum alone. The index leaves out the defects' absorption, below the Tauc gap or under 0.25 eV in r²SCAN. A nearly gapless cell's index can be a fifth from the others'.", "check_against_measurements": {"summary": "Against measurements on chalcogenide films and glasses, this method's mean error, and its root-mean-square error in a change, were: density 3% low and 4% (32 cases, and 1 with no value); Young's modulus 14% low and 20% (32 cases); index 7% high and 11% (18 cases); dielectric constant κ 4% high and 24% (8 cases, and 2 with no value); Tauc gap 22% low and 29% (27 cases). Over amorphous materials of all sorts, they were 1% high and 2% for 50 bond lengths, and 1% high and 13% for 53 coordination numbers. Between like materials the Tauc gap did no better than predicting no change. There were too few cases to judge dielectric constant κ. No formation energy or thermal conductivity was compared.", "properties": {"density": {"bar": "met", "least_change_taken_as_resolved": "10%"}, "Young's modulus": {"bar": "missed, with an error in a change of 20%, against a bar of 13% and 44% for predicting no change", "least_change_taken_as_resolved": "22%"}, "refractive index": {"bar": "missed, with an error in a change of 11%, against a bar of 3.5% and 22% for predicting no change", "least_change_taken_as_resolved": "13%"}, "mean bond length": {"bar": "missed, with an error in a change of 2.7% among films, against a bar of 2% and 22% for predicting no change", "least_change_taken_as_resolved": "4%"}, "mean coordination number": {"bar": "missed, with an error in a change of 13% (15% among films), against a bar of 10% and 69% for predicting no change", "least_change_taken_as_resolved": "17%"}}, "failed": {"Tauc gap, between like materials": "an error in a change of 29%, against a bar of 9% and 24% for predicting no change"}}, "atoms_in_the_cell": {"As": 28, "Ge": 38, "Te": 31}, "density_g_per_cm3": 5.351, "youngs_modulus_gpa": 35.332, "mean_coordination": 3.134, "mean_bond_length_angstrom": 2.606, "formation_energy_ev_per_atom": 0.083, "refractive_index": 4.917, "tauc_gap_ev": 0.444, "bulk_modulus_gpa": 27.046, "shear_modulus_gpa": 13.777, "hse06_gap_between_levels_at_gamma_ev": 0.701, "failures": ["It gave no response to a field. Its Born charges missed their sum rule by over 0.1 e an atom, as a stalled run's can, and it is left out."], "structure_from_the_learned_potential": {"cubic_cell_side_angstrom": 14.013, "positions_angstrom": {"As": [[6.427, 6.049, 11.366], [4.691, 12.248, 4.353], [7.912, 12.82, 2.659], [2.593, 12.947, 0.745], [4.548, 1.182, 1.958], [5.209, 4.432, 0.022], [7.853, 3.288, 2.949], [5.561, 3.897, 10.489], [5.392, 7.392, 6.301], [9.707, 3.369, 1.302], [9.195, 4.086, 8.842], [13.017, 0.376, 13.757], [0.914, 11.544, 13.629], [10.706, 1.889, 11.77], [4.336, 8.113, 4.158], [5.529, 0.202, 11.985], [6.519, 9.454, 9.553], [4.218, 5.101, 2.167], [0.078, 12.751, 3.461], [3.652, 2.989, 3.423], [5.833, 11.783, 12.275], [8.521, 2.951, 12.206], [7.583, 2.578, 9.943], [3.61, 6.439, 7.74], [7.276, 10.538, 1.883], [12.137, 8.27, 9.583], [5.269, 11.412, 0.694], [12.198, 2.758, 13.559]], "Ge": [[4.541, 11.789, 6.827], [7.301, 1.225, 13.439], [6.065, 0.264, 3.685], [2.197, 11.889, 4.404], [3.12, 0.302, 12.753], [3.078, 1.153, 5.929], [6.703, 6.452, 0.323], [6.165, 1.032, 6.197], [5.622, 9.595, 7.283], [0.068, 2.869, 11.917], [8.255, 11.858, 12.63], [13.641, 0.73, 10.646], [11.394, 3.732, 10.164], [0.151, 4.498, 5.497], [11.126, 13.542, 1.079], [11.514, 9.033, 13.452], [14.008, 10.872, 1.849], [8.196, 12.215, 8.066], [0.658, 3.876, 7.997], [8.751, 13.501, 0.405], [0.726, 0.311, 1.577], [2.211, 9.393, 4.653], [6.331, 2.604, 1.138], [8.63, 5.991, 10.272], [4.799, 4.276, 8.136], [2.233, 9.513, 13.095], [4.985, 7.514, 9.856], [0.71, 7.738, 10.334], [13.44, 7.14, 5.541], [11.876, 12.874, 10.218], [9.79, 12.672, 4.536], [9.102, 5.607, 0.334], [5.846, 10.109, 3.839], [11.261, 4.612, 2.779], [1.288, 2.44, 2.769], [10.141, 9.91, 10.069], [9.86, 6.405, 6.29], [12.487, 9.684, 7.552]], "Te": [[12.011, 6.119, 7.948], [4.251, 8.987, 0.629], [6.454, 3.715, 6.217], [7.66, 10.263, 5.727], [9.163, 13.245, 10.547], [11.362, 10.899, 1.558], [8.55, 8.027, 8.605], [11.134, 0.721, 3.366], [8.843, 0.37, 6.508], [2.26, 2.695, 13.356], [10.789, 4.016, 5.234], [2.594, 5.509, 5.214], [5.686, 13.176, 8.681], [1.017, 8.876, 7.043], [6.671, 5.721, 3.088], [0.53, 7.554, 13.062], [10.526, 7.066, 2.101], [2.927, 2.374, 8.353], [12.813, 1.954, 8.39], [8.909, 9.323, 12.519], [2.033, 12.66, 6.959], [3.187, 9.504, 10.624], [0.978, 4.992, 10.409], [13.891, 4.606, 2.23], [1.894, 13.332, 10.611], [0.488, 1.691, 5.162], [12.012, 12.232, 7.611], [10.557, 6.163, 12.14], [12.645, 10.677, 11.462], [11.227, 8.801, 5.395], [0.569, 8.455, 2.863]]}}, "structure_relaxed_by_dft": {"cubic_cell_side_angstrom": 13.985, "positions_angstrom": {"As": [[6.311, 5.951, 11.389], [4.721, 12.212, 4.364], [7.919, 12.824, 2.651], [2.598, 12.922, 0.721], [4.54, 1.18, 1.946], [5.201, 4.503, 0.03], [7.857, 3.266, 2.954], [5.519, 3.821, 10.43], [5.5, 7.349, 6.222], [9.687, 3.332, 1.288], [9.208, 4.045, 8.88], [13.04, 0.412, 13.708], [0.889, 11.594, 13.518], [10.704, 1.875, 11.847], [4.656, 8.091, 3.952], [5.535, 0.208, 11.957], [6.464, 9.371, 9.533], [4.175, 5.083, 2.214], [0.163, 12.66, 3.442], [3.632, 2.932, 3.444], [5.828, 11.742, 12.249], [8.492, 2.931, 12.186], [7.582, 2.51, 9.922], [3.608, 6.455, 7.639], [7.362, 10.537, 1.874], [11.898, 8.118, 9.725], [5.298, 11.393, 0.714], [12.204, 2.744, 13.612]], "Ge": [[4.587, 11.795, 6.849], [7.293, 1.218, 13.437], [6.062, 0.279, 3.692], [2.261, 11.613, 4.313], [3.108, 0.334, 12.702], [3.014, 1.11, 5.825], [6.7, 6.494, 0.452], [6.142, 0.992, 6.212], [5.611, 9.555, 7.234], [13.981, 3.086, 11.779], [8.25, 11.816, 12.656], [13.607, 0.784, 10.705], [11.426, 3.702, 10.199], [0.062, 4.692, 5.387], [11.179, 13.512, 1.11], [11.434, 8.973, 13.488], [0.008, 10.842, 1.774], [8.362, 12.167, 8.11], [0.694, 3.935, 7.874], [8.795, 13.502, 0.422], [0.737, 0.3, 1.603], [2.425, 9.039, 4.7], [6.311, 2.636, 1.135], [8.553, 5.904, 10.332], [4.749, 4.262, 8.081], [2.171, 9.527, 12.996], [4.881, 7.454, 9.826], [0.625, 7.869, 10.212], [13.454, 7.418, 5.274], [11.833, 12.847, 10.287], [9.812, 12.684, 4.523], [9.045, 5.558, 0.326], [5.976, 10.135, 3.839], [11.229, 4.556, 2.809], [1.276, 2.461, 2.753], [9.955, 9.831, 10.03], [9.794, 6.336, 6.26], [12.258, 9.562, 7.7]], "Te": [[11.884, 6.065, 7.998], [4.187, 8.997, 0.58], [6.442, 3.692, 6.211], [7.72, 10.28, 5.781], [9.119, 13.287, 10.59], [11.323, 10.849, 1.641], [8.419, 7.873, 8.576], [11.175, 0.761, 3.386], [8.821, 0.392, 6.482], [2.252, 2.729, 13.247], [10.816, 3.948, 5.274], [2.601, 5.596, 5.096], [5.773, 13.067, 8.768], [0.758, 8.992, 7.051], [6.689, 5.694, 3.107], [0.554, 7.505, 12.988], [10.356, 6.977, 2.212], [2.901, 2.337, 8.267], [12.812, 1.963, 8.406], [8.83, 9.256, 12.55], [2.046, 12.602, 6.843], [3.21, 9.589, 10.571], [1.316, 5.211, 10.127], [13.893, 4.707, 2.262], [1.889, 13.323, 10.54], [0.442, 1.809, 5.171], [11.831, 12.162, 7.67], [10.527, 6.144, 12.164], [12.503, 10.595, 11.496], [11.087, 8.784, 5.406], [0.624, 8.423, 2.766]]}}, "run_times": ["melt and quench on a learned NEP in LAMMPS, and an anneal on PET-MAD-S 1.6, 6 runs (97 to 103 atoms): 856 to 1,201 s each on 4 vCPUs (AMD EPYC).", "r²SCAN+rVV10 relaxation in VASP, 6 runs (97 to 103 atoms): 456 to 2,819 s each on 16 vCPUs (AMD EPYC, Intel Xeon).", "r²SCAN response to a field in VASP, 3 runs (97 to 103 atoms): 2,235 to 6,406 s each on 16 vCPUs (AMD EPYC, Intel Xeon).", "r²SCAN+rVV10 elastic constants in VASP, 6 runs (97 to 103 atoms): 969 to 1,915 s each on 16 vCPUs (AMD EPYC, Intel Xeon).", "HSE06 levels in VASP, 4 runs (97 to 103 atoms): 169 to 227 s each on 16 vCPUs (AMD EPYC, Intel Xeon).", "r²SCAN optical spectrum in VASP, 4 runs (97 to 103 atoms): 448 to 706 s each on 16 vCPUs (AMD EPYC, Intel Xeon).", "r²SCAN+rVV10 force constants in VASP, 2 runs (103 atoms): 400 to 671 s each on 16 vCPUs (AMD EPYC, Intel Xeon).", "r²SCAN response to a field in VASP, with no result: 7,959 s on 16 vCPUs (AMD EPYC)."]}